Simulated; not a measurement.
{"formula": "KNiFe(PO4)2", "space_group": "P2_1/c", "property": "magnetic ground state among collinear orders", "method": {"name": "r²SCAN+U (U = 2.4 eV on Ni and 2.5 eV on Fe)", "program": "dft", "known_error": "On oxides and halides with a U in our tests, it told rightly whether a magnet has a net moment or is an antiferromagnet in 158 of 184, missed measured ordered moments by 0.3 μB on average, and gave an order to 10 of 11 that really have none. Its competing phases and elements may have used any of our builds. Put on one zero, their energies agreed within 0.13 meV per atom in nine of ten, but about one magnetic run in fifty ended in another state."}, "notes": ["The moments are spins alone, and a site's is that within a sphere whose radius is about 0.4 of its atom's shortest bond.", "A label such as O1 counts that element's sites, in the structure's order.", "In our tests on oxides, the gap in r²SCAN with a U missed measured ones by 0.5 eV on average, and was about as often too wide as too narrow."], "caution": "Some of these results are doubtful; see the notes after them.", "structure": {"cell": {"a": 5.106, "b": 14.507, "c": 9.24, "beta": 104.75}, "sites": [["K", "4e", 0.1816, 0.1772, 0.3151], ["Ni", "4e", 0.2429, 0.0446, 0.9605], ["Fe", "4e", 0.2279, 0.6289, 0.8829], ["P", "4e", 0.2562, 0.6716, 0.5365], ["P", "4e", 0.3077, 0.0062, 0.6789], ["O", "4e", 0.056, 0.0476, 0.7248], ["O", "4e", 0.0829, 0.5862, 0.4681], ["O", "4e", 0.1162, 0.7447, 0.9447], ["O", "4e", 0.2249, 0.5817, 0.0886], ["O", "4e", 0.2365, 0.6887, 0.6972], ["O", "4e", 0.4121, 0.0785, 0.5855], ["O", "4e", 0.4497, 0.1644, 0.9707], ["O", "4e", 0.4931, 0.0124, 0.1699]], "relaxed_in": "r²SCAN+U (U = 2.4 eV on Ni and 2.5 eV on Fe)", "starting_structure": "a calculated one from the Materials Project"}, "values": {"magnetic_order": "ferrimagnetic", "kind_of_order_is_decided_in_this_method": false, "net_moment_μB_per_formula_unit": 3.0, "magnetisation_T": 0.21, "site_moments_μB": {"Ni": -1.72, "Fe": 3.93, "O1": 0.07, "O2": -0.04, "O3": 0.1, "O4": 0.07, "O5": 0.1, "O6": 0.09, "O8": -0.03}, "list_of_orders": [{"order": "spins opposed in none of the Ni–Ni pairs at 2.85 Å, all at 3.05 Å, all of the Fe–Ni pairs at 3.67 Å and all at 5.46 Å", "energy_meV_per_magnetic_atom": -16.3}, {"order": "spins opposed in all of the Ni–Ni pairs at 2.85 Å, all at 3.05 Å, all of the Fe–Ni pairs at 3.67 Å and none at 5.46 Å", "energy_meV_per_magnetic_atom": -16.0}, {"order": "the ground state's order (spins opposed in none of the Ni–Ni pairs at 2.85 Å, none at 3.05 Å, all of the Fe–Ni pairs at 3.67 Å and all at 5.46 Å)", "energy_meV_per_magnetic_atom": -15.5}, {"order": "parallel spins", "energy_meV_per_magnetic_atom": 0}]}, "ground_state": {"method": "r²SCAN+U", "program": "dft", "energy_above_hull_meV_per_atom": 0}, "notes_on_the_results": {"notes": ["By their coarse meshes of k-points, the list's energies can be several meV off.", "The magnetic order is undecided, since the lowest states are too close to rank with confidence. One of them has opposed spins and no net moment, and the values are for another. Spins are parallel out to 3.05 Å, and opposed in all of the Fe–Ni pairs at 3.67 Å and in all at 4.66 Å.", "No state is clearly lower than this one, of those found from 50 collinear starts. The list's distances and energies, per Ni or Fe atom, are from rougher runs with fewer k-points, on the structure relaxed from parallel spins. With the two compared states relaxed and with the full k-points, this state lies 15.8 meV per Ni or Fe atom below parallel spins. The gap depends on the order: in r²SCAN+U and on the same k-points, another state, with opposed spins and no net moment, has a gap that is 0.20 eV wider. The list leaves out further states, from −15.1 up."]}}